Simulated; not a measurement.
{"formula": "BaTi2O5", "space_group": "C2", "property": "spontaneous polarisation and its reversal", "method": {"name": "r²SCAN, by the Berry phase along a path from a relaxed non-polar structure, at 0 K", "program": "The DFT code, with our own scripts for that structure, the path, the branch and the barrier", "known_error": "In our tests on 22 ferroelectric phases, the polarisation at 0 K was typically 28% from the one measured at finite temperature and usually too high, by half or more in all five with barriers under 5 meV per atom. At worst it was 6.6 times the measured one in SrBi₂Ta₂O₉ and 3.5 times in Sn₂P₂S₆, or 1.9 and 2.3 times other published values, which we took up only after seeing those misses. No measurement tests the barrier or the field."}, "notes": ["The polarisation is the change from the reference, a non-polar structure halfway to the reversed crystal, on the one branch that the Berry phase follows over 5 points of a path from there to the crystal, which are interpolated and not relaxed. It is the charge that this route carries, and one that moves other atoms, or turns whole molecules, can give another size or the opposite sign.", "The reference was relaxed with its symmetry held, and is given with its own axes, origin and order of sites.", "The shifts of the crystal's sites run from the reference to the crystal, and are measured from the mean of the O atoms.", "The reference is the top of the path. Another route could be easier.", "The ideal field comes from the path's steepest slope of the energy against the polarisation, with the whole crystal turning over at once. Real crystals switch at far lower fields, by moving the walls between domains, if they don't break down first.", "The remaining notes are on the crystal's structure and ground state.", "The gap in r²SCAN is typically 20 to 30% too narrow, by our tests."], "values": {"spontaneous_polarisation_μC_per_cm2": 14.2, "switching_barrier_upper_bound_meV_per_atom": 2.6, "polar_well_depth_upper_bound_meV_per_atom": 2.6, "ideal_switching_field_upper_bound_MV_per_cm": 3.6, "its_components_along_the_axes_μC_per_cm2": {"b": -14.2}, "quanta_between_branches_μC_per_cm2": {"b": 20.5}, "shifts_along_the_polarisation_Å": {"Ba1": 0.03, "Ba2": 0.04, "Ti1": 0.14, "Ti2": 0.01, "Ti3": -0.01, "O1": -0.01, "O2": -0.03, "O3": -0.01, "O4": 0.01, "O5": 0.01, "O6": 0.01, "O7": 0.02, "O8": 0.0}, "reference_band_gap_eV": 2.29, "reference_energy_above_the_crystal_meV_per_atom": 2.6, "reference_structure": {"space_group": "C2/m", "cell": {"a": 16.938, "b": 3.885, "c": 9.525, "beta": 103.05}, "sites": [["Ba", "2a", 0, 0, 0], ["Ba", "4i", 0.1311, 0, 0.4843], ["Ti", "4i", 0.2945, 0, 0.1268], ["Ti", "4i", 0.333, 0, 0.803], ["Ti", "4i", 0.4617, 0, 0.2907], ["O", "2d", 0, 0.5, 0.5], ["O", "4i", 0.0344, 0, 0.7086], ["O", "4i", 0.1756, 0, 0.1619], ["O", "4i", 0.2353, 0, 0.8995], ["O", "4i", 0.2887, 0, 0.6219], ["O", "4i", 0.3479, 0, 0.3133], ["O", "4i", 0.3924, 0, 0.0748], ["O", "4i", 0.4417, 0, 0.7881]]}}, "structure": {"cell": {"a": 16.902, "b": 3.926, "c": 9.475, "beta": 102.98}, "sites": [["Ba", "2a", 0, 0, 0], ["Ba", "4c", 0.1317, 0.9979, 0.4836], ["Ti", "4c", 0.0387, 0.4714, 0.7095], ["Ti", "4c", 0.1665, 0.5054, 0.1955], ["Ti", "4c", 0.2064, 0.5098, 0.8729], ["O", "2b", 0, 0.51, 0.5], ["O", "4c", 0.035, 0.0162, 0.7093], ["O", "4c", 0.0577, 0.5111, 0.2111], ["O", "4c", 0.1084, 0.5051, 0.9263], ["O", "4c", 0.1525, 0.5059, 0.6858], ["O", "4c", 0.1753, 0.0065, 0.1627], ["O", "4c", 0.2109, 0.5032, 0.3776], ["O", "4c", 0.2352, 0.0073, 0.8991]], "relaxed_in": "r²SCAN", "starting_structure": "a measured one from the Crystallography Open Database"}, "ground_state": {"method": "r²SCAN", "program": "dft", "energy_above_hull_meV_per_atom": 5, "magnetic_order": "none"}, "notes_on_the_results": {"notes": ["The path has a gap at every point that was calculated."]}, "run_times": {"this_property": ["r²SCAN relaxation (24 atoms, 36 k-points, 9 steps): 25 s on 16 vCPUs (AMD EPYC).", "r²SCAN single point (24 atoms, 144 k-points): 10 s on 16 vCPUs (AMD EPYC).", "r²SCAN single point with band energies (24 atoms, 36 k-points, bands at 62 k-points): 10 s on 16 vCPUs (AMD EPYC).", "r²SCAN single point with band energies (24 atoms, 36 k-points, bands at 13 k-points): 17 s on 4 vCPUs (AMD EPYC).", "r²SCAN single point with Berry-phase polarisation, 5 runs (24 atoms, 147 k-points): 50 to 73 s each on 16 vCPUs (AMD EPYC), summing to 4.6 min.", "Together these used 87 vCPU-minutes."]}}